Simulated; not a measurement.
{"formula": "C25H28N2O12S2", "space_group": "P1", "property": "orbital make-up of the electronic states", "method": {"name": "r²SCAN+rVV10, with Löwdin's projections of the states", "program": "our DFT code", "known_error": "In our tests on 61 crystals, our DFT code and VASP agreed within 0.05 eV on a centre and 1 point on a share nine times in ten, but another choice of orbitals often changes a share by 10 to 60% of itself, and typically moves a centre by 0.1 eV, or by 0.3 for an early metal's d and 0.7 for a metal's p."}, "notes": ["Our DFT code projects the states on free atoms' orbitals, made orthogonal by Löwdin's method, and our own script averages over energy, so counts and shares are approximate.", "A shell's centre is the mean energy of the middle 80% of its filled states, over all its element's atoms, and its marks are the means around their 10% and 90% points. Its count includes its share of the bonds, so a formally empty shell has one too.", "Energies are from the valence-band top, and states are counted down to −12 eV. A shell may have gaps between its marks, so its centre is a mean and needn't be a level. Weight in a distant band can pull a mark far out, and the centre too.", "The shares of the highest filled and the lowest empty state are means over any states that are degenerate with them. Those within 0.3 eV can differ, since a flatter band nearby can outweigh that state.", "The rest of the states lies in shells that aren't named, such as most elements' outer s, or in no orbital, as between the atoms.", "The remaining notes are on the crystal's structure and ground state.", "In a crystal of molecules, the gap in r²SCAN+rVV10 was typically 35 to 45% narrower than by G₀W₀ in our tests."], "caution": "Some of these results are doubtful; see the notes after them.", "structure": {"cell": {"a": 7.176, "b": 8.113, "c": 11.401, "alpha": 87.49, "beta": 84.78, "gamma": 84.92}, "sites": [["C", "1a", 0, 0, 0], ["C", "1a", -0.0078, 0.2484, 0.1283], ["C", "1a", 0.0334, 0.1529, 0.552], ["C", "1a", 0.106, 0.0925, 0.0842], ["C", "1a", 0.1206, 0.8494, 0.9529], ["C", "1a", 0.2388, 0.7672, 0.4032], ["C", "1a", 0.2451, 0.5147, 0.2846], ["C", "1a", 0.3247, 0.4641, 0.7975], ["C", "1a", 0.3571, 0.6131, 0.3602], ["C", "1a", 0.379, 0.3091, 0.7378], ["C", "1a", 0.4777, 0.3038, 0.632], ["C", "1a", 0.506, -0.0035, 0.6176], ["C", "1a", 0.5353, 0.1542, 0.5678], ["C", "1a", 0.5631, 0.8558, 0.5552], ["C", "1a", 0.6243, 0.1674, 0.4533], ["C", "1a", 0.6502, 0.8723, 0.4415], ["C", "1a", 0.6808, 0.0273, 0.3898], ["C", "1a", 0.6699, 0.5838, 0.9599], ["C", "1a", 0.706, 0.7391, 0.911], ["C", "1a", 0.7265, 0.4451, 0.8949], ["C", "1a", 0.7987, 0.7575, 0.7989], ["C", "1a", 0.8215, 0.46, 0.7823], ["C", "1a", 0.8563, 0.6181, 0.7354], ["C", "1a", 0.8797, 0.3114, 0.7174], ["C", "1a", 0.9784, 0.3075, 0.6116], ["H", "1a", 0.0732, 0.8525, 0.5323], ["H", "1a", 0.056, 0.2965, 0.2014], ["H", "1a", 0.1158, 0.4822, 0.3342], ["H", "1a", 0.1408, 0.007, 0.1573], ["H", "1a", 0.1625, 0.0679, 0.4093], ["H", "1a", 0.2087, 0.5872, 0.2058], ["H", "1a", 0.2392, 0.1232, 0.0379], ["H", "1a", 0.2005, 0.5477, 0.9419], ["H", "1a", 0.2811, 0.7687, 0.8206], ["H", "1a", 0.3297, 0.4014, 0.2594], ["H", "1a", 0.3356, 0.1987, 0.7856], ["H", "1a", 0.3952, 0.5373, 0.4371], ["H", "1a", 0.4413, 0.9834, 0.7066], ["H", "1a", 0.507, 0.7408, 0.224], ["H", "1a", 0.5203, 0.4193, 0.5903], ["H", "1a", 0.5412, 0.7347, 0.5953], ["H", "1a", 0.5973, 0.5719, 0.047], ["H", "1a", 0.6519, 0.2888, 0.4155], ["H", "1a", 0.6952, 0.3234, 0.9302], ["H", "1a", 0.7495, 0.0375, 0.3015], ["H", "1a", 0.8244, 0.8791, 0.761], ["H", "1a", 0.8383, 0.1952, 0.7586], ["H", "1a", 0.8493, 0.8625, 0.1302], ["H", "1a", 0.8486, 0.2238, 0.1595], ["H", "1a", 0.9267, 0.6324, 0.648], ["H", "1a", 0.9631, 0.0826, 0.9259], ["H", "1a", 0.9852, 0.345, 0.0589], ["H", "1a", 1.0211, 0.4185, 0.5643], ["O", "1a", 0.122, 0.1768, 0.447], ["O", "1a", 0.1197, 0.7143, 0.0055], ["O", "1a", 0.1334, 0.742, 0.501], ["O", "1a", 0.2207, 0.8776, 0.8532], ["O", "1a", 0.2451, 0.9008, 0.349], ["O", "1a", 0.2392, 0.4391, 0.9034], ["O", "1a", 0.3538, 0.6032, 0.7547], ["O", "1a", 0.5019, 0.8772, 0.0854], ["O", "1a", 0.6142, 0.0551, 0.9138], ["O", "1a", 0.7443, 0.5567, 0.4424], ["O", "1a", 0.8547, 0.7302, 0.2682], ["O", "1a", 1.0015, 0.0143, 0.5949], ["N", "1a", 0.5292, 0.6557, 0.2916], ["N", "1a", 0.8273, 0.9496, 0.0639], ["S", "1a", 0.6463, 0.9163, 0.9946], ["S", "1a", 0.7108, 0.6932, 0.3599]], "relaxed_in": "r²SCAN+rVV10", "starting_structure": "a measured one from the Crystallography Open Database"}, "values": {"filled_shells": {"C 2p": {"electrons_per_atom": 2.7, "centre_eV": -4.69, "lower_mark_eV": -9.0, "upper_mark_eV": -1.2}, "H 1s": {"electrons_per_atom": 0.6, "centre_eV": -5.56, "lower_mark_eV": -10.0, "upper_mark_eV": -2.6}, "O 2p": {"electrons_per_atom": 4.7, "centre_eV": -3.88, "lower_mark_eV": -8.0, "upper_mark_eV": -1.5}, "N 2p": {"electrons_per_atom": 3.9, "centre_eV": -4.78, "lower_mark_eV": -9.7, "upper_mark_eV": -0.9}, "S 3p": {"electrons_per_atom": 1.5, "centre_eV": -7.17, "lower_mark_eV": -9.7, "upper_mark_eV": -4.0}}, "shares_within_0.3_eV_of_the_valence_band_top_percent": {"C 2p": 82, "O 2p": 9, "N 2p": 8, "the rest": 1}, "shares_within_0.3_eV_of_the_conduction_band_bottom_percent": {"C 2p": 80, "O 2p": 14, "N 2p": 1, "S 3p": 1, "the rest": 4}, "shares_of_the_highest_filled_state_percent": {"C 2p": 82, "N 2p": 8, "O 2p": 8, "the rest": 1}, "shares_of_the_lowest_empty_state_percent": {"C 2p": 77, "O 2p": 16, "N 2p": 1, "S 3p": 1, "the rest": 4}}, "ground_state": {"method": "r²SCAN+rVV10", "program": "our DFT code", "energy_above_hull_meV_per_atom": 206, "magnetic_order": "none"}, "notes_on_the_results": {"notes": ["What a shell has below the lowest energy that is counted, as in the 2s bands of N, O and F, is left out, so its count can be short. That limit may run through a band here, so the marks and centres of H 1s may depend on it."]}, "run_times": {"this_property": ["Our DFT code, r²SCAN+rVV10 single point with density of states (69 atoms, 36 k-points, 280-point k-mesh for the density of states): 6.0 min on 16 vCPUs (AMD EPYC)."]}}